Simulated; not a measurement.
{"formula": "BiPtSbO6", "space_group": "P-31c", "property": "Seebeck coefficient against doping and temperature", "of": {"carriers": "electrons"}, "method": {"name": "Boltzmann equation at a constant relaxation time, on r²SCAN's bands with spin–orbit coupling", "program": "The DFT code and BoltzTraP2 26.3.1", "known_error": "In our only tests with gaps over 1 eV in r²SCAN, on three oxides and TiCoSb, whose gaps reach 2.2 eV, it fell short of all 14 measured coefficients, typically by a third. Our checks add no k-points between the lines that a note describes, so a value can occasionally be off by several times what they show, above all where many bands cross near an edge, as in a supercell."}, "notes": ["Each mass is that of one parabolic band with as many electrons and the same conductivity or Seebeck coefficient.", "The values without an axis are for grains of all orientations side by side.", "While one sign of carrier conducts, the coefficient depends on how the relaxation time changes with energy, and not on its length. The second set of values has scattering in proportion to the density of states, which in doped crystals missed measurements by more, nearly always falling short, and sometimes had the wrong sign.", "The highest power factor is sought among the dopings of 10¹⁷ to 10²¹ per cm³ that give the coefficient the carriers' own sign, and leave the Fermi level within 0.5 eV of the gap.", "Doping only moves the Fermi level in the static crystal's bands, which is crude at 10²¹ per cm³. Phonon drag and polarons are left out, and whether the crystal can be so doped or so heated isn't calculated.", "The remaining notes are on the crystal's structure and ground state.", "In our tests on compounds of Rh, Ir, Pd, Pt or Au with oxygen or a halogen, the gap in r²SCAN was typically 30 to 50% narrower than HSE06's, which may itself be too wide.", "With spin–orbit coupling a gap in r²SCAN is usually too narrow, so it needn't be nearer the real one than the gap without."], "structure": {"cell": {"a": 5.282, "c": 9.945}, "sites": [["Bi", "2b", 0, 0, 0], ["Pt", "2c", "1/3", "2/3", 0.25], ["Sb", "2d", "2/3", "1/3", 0.25], ["O", "12i", 0.0019, 0.3643, 0.6407]], "relaxed_in": "r²SCAN", "starting_structure": "a calculated one from the Alexandria database"}, "values": {"net_doping_per_cm3": [1e+18, 1e+19, 1e+20, 1e+21], "seebeck_coefficient_microvolt_per_K": {"300 K": [-624, -427, -237, -84], "600 K": [-711, -512, -316, -128], "900 K": [-744, -546, -348, -150]}, "seebeck_coefficient_with_scattering_by_density_of_states_microvolt_per_K": {"300 K": [-555, -358, -171, -64], "600 K": [-666, -468, -275, -116], "900 K": [-722, -525, -328, -147]}, "seebeck_coefficient_by_axis_microvolt_per_K": {"a": {"300 K": [-620, -423, -233, -80], "600 K": [-708, -510, -314, -128], "900 K": [-745, -547, -349, -154]}, "c": {"300 K": [-629, -432, -242, -87], "600 K": [-713, -515, -318, -127], "900 K": [-743, -545, -347, -147]}}, "conductivity_over_relaxation_time_1e18_per_ohm_m_s": {"300 K": [0.03, 0.29, 2.8, 22], "600 K": [0.023, 0.23, 2.3, 20], "900 K": [0.02, 0.2, 1.9, 17]}, "conductivity_over_relaxation_time_by_axis_1e18_per_ohm_m_s": {"a": {"300 K": [0.024, 0.24, 2.3, 17], "600 K": [0.018, 0.18, 1.8, 15], "900 K": [0.015, 0.15, 1.5, 13]}, "c": {"300 K": [0.041, 0.41, 4.0, 32], "600 K": [0.033, 0.33, 3.3, 29], "900 K": [0.028, 0.28, 2.8, 25]}}, "undoped_seebeck_coefficient_microvolt_per_K": {"900 K": -400}, "undoped_seebeck_coefficient_with_scattering_by_density_of_states_microvolt_per_K": {"900 K": -572}, "undoped_seebeck_coefficient_by_axis_microvolt_per_K": {"a": {"900 K": -307}, "c": {"900 K": -514}}, "undoped_conductivity_over_relaxation_time_1e18_per_ohm_m_s": {"900 K": 0.00062}, "undoped_conductivity_over_relaxation_time_by_axis_1e18_per_ohm_m_s": {"a": {"900 K": 0.00051}, "c": {"900 K": 0.00083}}, "undoped_carriers_of_each_sign_per_cm3": {"900 K": 2.2e+16}, "fermi_level_above_the_conduction_band_bottom_eV": {"300 K": [-0.12, -0.06, 0.0, 0.1], "600 K": [-0.31, -0.19, -0.07, 0.09], "900 K": [-0.51, -0.33, -0.15, 0.06]}, "conductivity_mass_in_electron_masses": {"300 K": [0.95, 0.96, 0.99, 1.3], "600 K": [1.2, 1.2, 1.2, 1.4], "900 K": [1.4, 1.4, 1.5, 1.6]}, "seebeck_mass_in_electron_masses": {"300 K": [2.8, 2.8, 2.8, 2.9], "600 K": [2.7, 2.7, 2.7, 2.4], "900 K": [2.3, 2.3, 2.3, 2.0]}, "highest_power_factor_over_relaxation_time_1e10_W_per_m_K2_s": {"300 K": 20, "600 K": 35, "900 K": 41}, "doping_at_that_power_factor_per_cm3": {"300 K": 4e+20, "600 K": 5e+20, "900 K": 7e+20}, "seebeck_coefficient_at_that_power_factor_microvolt_per_K": {"300 K": -144, "600 K": -177, "900 K": -187}, "gap_of_these_bands_eV": 1.65}, "ground_state": {"method": "r²SCAN", "program": "dft", "energy_above_hull_meV_per_atom": 7, "magnetic_order": "none"}, "notes_on_the_results": {"notes": ["The bands have a gap of 1.65 eV, against a gap of 1.82 eV without spin–orbit coupling.", "Within 0.3 eV of their bottom, the conduction bands have minima at M (3 valleys). Valleys with a barrier of under 15 meV between them count as one. Where two bands cross, the interpolation can make the crossing look like a valley.", "The sums count the calculated bands' states within 1.2 eV of the band edges, with BoltzTraP2's limit on the Fermi function's argument (fd._FD_XMAX) set to 60. For the second set, our script finds the mean squared velocity at each energy in bins of 0.005 meV, on up to eight randomly shifted k-meshes.", "BoltzTraP2 interpolated the bands from 262 k-points that symmetry leaves distinct, and misses further points near the edges by about 1 meV. The crystal's lattice planes lie up to 9.9 Å apart, so each k-point near a band edge was put on a line of 16 across the zone, at right angles to those planes. As a check, the sums were repeated with lines of half as many, and with a Fourier series that is smoother from one line to the next, each time with other random shifts. That changes the given tables of Seebeck coefficients and conductivities by 1% or less, with a coefficient's size taken as at least 86 μV/K and at most 500.", "The undoped values hang on the gap, and the coefficient above all on the assumption that electrons and holes have the same relaxation time. At 900 K they hold only for a perfect crystal, since a real one's defects can outnumber so few carriers. At 300 and 600 K so few carriers cross the gap that they aren't given."]}, "run_times": {"this_property": ["r²SCAN+SOC single point with band energies, 2 runs (18 atoms, 48 k-points): 17 s (bands at 28 k-points) and 40 s (bands at 109 k-points) on 16 vCPUs (AMD EPYC).", "r²SCAN+SOC single point with band energies (18 atoms, 48 k-points, bands at 159 k-points): 62 s on 16 vCPUs (Intel Xeon).", "BoltzTraP2, band interpolation and Boltzmann transport, 3 runs (18 atoms, 11 bands): from 10 s (134 irreducible k-points) to 12 s (262 irreducible k-points) on 4 vCPUs (AMD EPYC), summing to 34 s.", "BoltzTraP2, band interpolation and search for valleys (18 atoms, 11 bands, 109 irreducible k-points): 2 s on 4 vCPUs (AMD EPYC).", "Together these used 34 vCPU-minutes."]}}